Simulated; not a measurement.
{"material": "amorphous SiO₂/largely crystalline HfO₂ with an oxide layer of 50% Mo and 50% Pm", "family": "dipole layers between amorphous silica and largely crystalline hafnia", "design": {"dopant": "Mo", "codopant": "Pm", "share": 50}, "added_cations_1e14_per_cm2": {"Mo": 3.63, "Pm": 3.63}, "method": "Learned potentials made this structure. NEP89 quenched the two films, and PET-MAD relaxed them, and then, with every mass set to 25 u, melted the middle of the stack at 5000 K, held it at 3200 K for 4.5 ps, cooled it to 1400 K in 9 ps and then to 100 K, and relaxed it. r²SCAN in our DFT code at 500 eV (PAW, Γ point, dipole correction) then relaxed it for up to 12 steps, towards 0.12 eV/Å. Atoms tagged 0 stayed where the potentials put them, and those tagged 2 moved as one body. The undoped stacks' and crystalline oxides' values were calculated beforehand in our DFT code, with the same PAW files. A threshold shift is the vacuum step of a blank, which is the same stack with a layer of HfO₂, less this stack's. The learned potential is poor for open 4f shells, so it melted La in place of Pm, and only the DFT relaxation tells the two apart. There Pm is trivalent, with its 4f electrons held in the core, so their levels are left out of the gap.", "check_against_measurements": "This method missed its check: for six elements, differences between mean shifts were 0.32 V off, where 0.25 was allowed and predicting no change gives 0.44. That supports a large change's direction, and not its size. The other quantities are unchecked. No measured shift was compared for Mo. No measured shift was compared for Pm.", "limits": "There is no silicon channel, gate metal or fixed charge, and the layer was put at the interface by hand. The potentials have no explicit long-range electrostatics. PET-MAD's energies favour large dipoles more than r²SCAN's do, so it probably exaggerates differences between layers. The slab's free faces can set its gap. The melt's height is fixed by an assumed volume for each oxide, which the added thickness mostly repeats.", "note": "This is one small glass. Its step scatters from glass to glass by 0.6 to 1.2 V, depending on the layer, so only the mean of many is a prediction. A state's shares are as our DFT code divides it among the atoms, and another division would give other shares.", "caution": "Some of these results are doubtful; see the notes after them.", "zero_of_the_shifts": "The blank only adds HfO₂ to HfO₂, which should shift nothing, yet its vacuum step lies 0.26 ± 0.05 V from that of the stack with no layer, for an unknown cause. So the zero of these shifts is unsure by about that much, and those from the blank were mostly more negative than the measured ones.", "threshold_shift_of_all_cells_V": {"mean": -0.366, "standard_error": 0.074, "cells": 124, "mean_from_the_stack_with_no_layer": -0.095}, "r2SCAN": {"vacuum_step_hafnia_less_silica_eV": -2.05, "slab_gap_eV": 1.449, "highest_filled_state_shares": {"O": 0.94, "Si": 0.03, "Hf": 0.0, "Mo": 0.0, "Pm": 0.03}, "lowest_empty_state_shares": {"O": 0.36, "Si": 0.0, "Hf": 0.05, "Mo": 0.59, "Pm": 0.0}, "threshold_shift_V": 0.491, "largest_force_left_eV_per_angstrom": 0.08, "dopants": {"Mo": {"effective_coordination_number": 4.65, "oxygen_bond_angstrom": 1.834, "share_of_its_oxygens_on_Si": 0.15, "share_of_its_oxygens_on_Hf": 0.7}, "Pm": {"effective_coordination_number": 4.53, "oxygen_bond_angstrom": 2.328, "share_of_its_oxygens_on_Si": 0.67, "share_of_its_oxygens_on_Hf": 0.22}}, "Si_O_Si_bridges": 40, "oxygens_on_one_Si": 16, "O_O_bonds": 0}, "structure_from_the_learned_potentials": {"cell_angstrom": [10.5, 10.5, 30.0], "elements": "O O Si O O O O Si Si O O Si O O O Si O O Si Si Si O O Si O O O Si O O Si Si O O O O O Si Si O O O Si Si O O Si O O Si O O O O O O O O O Si O Si Si O O O O Si Si O O Si O Hf O Hf O Hf Hf O O Hf Hf O O O O Hf O O O O O O O Hf O Hf O Hf O Hf O O Hf O O Hf O O O Hf O Hf O O O O O Hf O O O Hf O O O O Hf Hf O Hf Hf Hf O O O Hf O O O O O Hf O O O O Mo O O O Pm Pm O O O Mo O O O O Pm Mo O Mo Pm O O O", "tags": "01110100010100111001001000001100110001001010111011101010000110101111011111221112112122221122211211111212211122222222111112111212122112122221122211111111111111111111111111", "positions_angstrom": [[2.293, 9.936, 7.127], [7.901, 0.661, 9.85], [2.541, 6.515, 11.946], [3.016, 3.431, 13.234], [10.026, 10.475, 7.332], [9.991, 8.683, 11.451], [7.614, 9.796, 6.023], [3.198, 8.731, 6.532], [0.568, 2.601, 8.6], [3.002, 9.645, 14.304], [9.346, 1.275, 5.235], [3.113, 9.804, 15.851], [1.461, 1.271, 8.608], [9.196, 4.045, 5.366], [2.579, 1.174, 11.771], [6.895, 6.776, 9.49], [1.591, 5.932, 13.103], [6.15, 9.936, 8.179], [1.002, 10.329, 8.026], [5.545, 6.5, 12.079], [3.392, 6.002, 7.409], [3.493, 7.612, 7.685], [6.59, 7.36, 13.008], [0.441, 7.893, 5.732], [5.853, 1.203, 6.217], [0.282, 7.858, 7.374], [1.754, 5.787, 7.475], [6.083, 5.442, 6.674], [7.752, 8.107, 9.486], [5.579, 10.432, 10.621], [0.398, 6.431, 8.184], [9.341, 2.633, 6.156], [5.643, 7.089, 10.563], [3.792, 3.226, 10.644], [2.081, 8.043, 5.46], [0.166, 2.857, 7.058], [4.703, 9.292, 6.051], [2.993, 4.271, 9.717], [6.062, 10.117, 6.562], [10.09, 9.16, 5.151], [8.574, 4.283, 12.496], [6.029, 2.026, 8.678], [7.439, 4.512, 11.369], [9.2, 10.286, 5.927], [2.05, 7.987, 11.38], [1.528, 3.745, 9.236], [9.063, 2.86, 13.188], [9.614, 5.577, 7.588], [9.038, 1.704, 11.977], [3.56, 2.411, 12.066], [9.758, 2.534, 9.534], [6.267, 6.156, 8.117], [2.73, 5.57, 10.658], [4.55, 5.86, 6.207], [2.18, 0.389, 16.687], [10.116, 6.56, 5.22], [7.469, 5.895, 5.901], [5.995, 3.833, 6.678], [8.076, 2.392, 7.135], [6.284, 0.548, 9.349], [10.064, 10.413, 14.998], [9.087, 5.544, 6.012], [8.558, 2.031, 10.456], [3.85, 4.76, 8.378], [0.068, 3.156, 13.668], [6.019, 4.953, 12.053], [4.035, 6.794, 12.592], [6.558, 8.459, 14.283], [6.465, 2.39, 7.16], [7.363, 3.112, 10.573], [0.402, 6.814, 9.731], [0.664, 8.275, 10.479], [8.03, 2.047, 19.069], [8.426, 1.057, 20.763], [4.64, 0.513, 22.84], [8.132, 1.775, 24.418], [9.918, 10.021, 21.166], [2.676, 4.211, 17.729], [4.728, 7.324, 17.01], [6.378, 2.926, 24.847], [2.864, 7.112, 21.053], [6.428, 3.262, 19.433], [9.878, 4.36, 23.316], [10.218, 2.027, 20.37], [4.639, 5.762, 22.834], [9.885, 0.484, 24.793], [1.128, 0.518, 22.835], [4.634, 7.022, 24.416], [4.892, 1.74, 12.705], [7.964, 4.619, 19.095], [9.887, 8.175, 24.846], [8.135, 8.491, 23.032], [4.636, 8.489, 23.027], [5.999, 9.589, 21.001], [4.963, 1.854, 18.906], [4.632, 1.775, 24.419], [1.266, 10.074, 19.26], [4.451, 5.803, 20.606], [6.366, 5.948, 16.846], [2.672, 8.544, 19.616], [2.204, 2.249, 18.322], [1.129, 1.775, 24.417], [5.407, 8.042, 15.307], [1.129, 3.242, 23.026], [1.131, 7.026, 24.412], [2.953, 9.795, 21.218], [2.966, 1.875, 20.936], [1.241, 5.805, 20.682], [6.388, 0.484, 24.79], [4.632, 3.236, 23.024], [2.881, 5.733, 24.778], [9.884, 9.612, 23.319], [8.127, 5.768, 22.835], [2.88, 4.356, 23.313], [8.129, 3.241, 23.028], [1.123, 5.766, 22.832], [1.464, 4.116, 16.162], [2.883, 4.631, 21.184], [5.761, 4.13, 14.776], [9.979, 9.122, 19.038], [0.836, 7.573, 19.579], [2.882, 8.173, 24.844], [6.288, 7.011, 20.664], [4.575, 0.8, 20.71], [9.897, 5.001, 21.173], [6.382, 5.733, 24.792], [3.842, 10.291, 18.908], [6.382, 8.174, 24.849], [1.558, 4.247, 14.162], [6.387, 9.608, 23.321], [8.14, 0.517, 22.837], [1.297, 0.85, 20.809], [8.081, 5.723, 20.658], [6.38, 4.36, 23.318], [1.27, 4.803, 18.942], [9.879, 2.926, 24.846], [2.882, 0.483, 24.786], [8.133, 7.022, 24.42], [2.881, 2.924, 24.844], [9.448, 8.383, 17.264], [6.43, 1.789, 20.984], [1.134, 8.492, 23.022], [9.878, 5.734, 24.788], [2.885, 9.608, 23.319], [4.502, 0.228, 16.262], [6.201, 9.832, 13.482], [4.088, 2.856, 16.686], [6.328, 4.548, 21.139], [5.564, 4.422, 16.442], [6.601, 3.217, 17.222], [0.991, 9.413, 9.384], [9.772, 0.333, 17.72], [6.088, 1.498, 14.65], [9.917, 2.609, 18.047], [6.192, 8.464, 18.165], [8.547, 7.595, 19.872], [8.037, 9.972, 19.526], [3.627, 1.245, 17.66], [3.088, 8.481, 16.816], [8.045, 8.545, 14.891], [4.09, 7.164, 18.968], [8.122, 2.394, 14.367], [3.829, 9.913, 12.174], [8.963, 9.817, 16.134], [7.793, 5.648, 10.283], [6.863, 8.535, 19.76], [7.87, 9.223, 11.451], [7.49, 0.284, 16.245], [4.662, 4.504, 18.959], [3.858, 5.512, 16.562]]}, "structure_after_r2SCAN": {"cell_angstrom": [10.5, 10.5, 30.0], "elements": "O O Si O O O O Si Si O O Si O O O Si O O Si Si Si O O Si O O O Si O O Si Si O O O O O Si Si O O O Si Si O O Si O O Si O O O O O O O O O Si O Si Si O O O O Si Si O O Si O Hf O Hf O Hf Hf O O Hf Hf O O O O Hf O O O O O O O Hf O Hf O Hf O Hf O O Hf O O Hf O O O Hf O Hf O O O O O Hf O O O Hf O O O O Hf Hf O Hf Hf Hf O O O Hf O O O O O Hf O O O O Mo O O O Pm Pm O O O Mo O O O O Pm Mo O Mo Pm O O O", "tags": "01110100010100111001001000001100110001001010111011101010000110101111011111221112112122221122211211111212211122222222111112111212122112122221122211111111111111111111111111", "positions_angstrom": [[2.293, 9.936, 7.127], [7.92, 0.644, 9.822], [2.551, 6.548, 11.913], [2.88, 3.335, 13.129], [10.026, 10.475, 7.332], [9.978, 8.709, 11.447], [7.614, 9.796, 6.023], [3.198, 8.731, 6.532], [0.568, 2.601, 8.6], [3.048, 9.527, 14.092], [9.346, 1.275, 5.235], [3.14, 9.687, 15.634], [1.461, 1.271, 8.608], [9.196, 4.045, 5.366], [2.551, 1.084, 11.601], [6.902, 6.782, 9.467], [1.619, 5.962, 13.083], [6.15, 9.936, 8.179], [1.002, 10.329, 8.026], [5.525, 6.52, 11.973], [3.392, 6.002, 7.409], [3.493, 7.612, 7.685], [6.63, 7.376, 12.84], [0.441, 7.893, 5.732], [5.853, 1.203, 6.217], [0.282, 7.858, 7.374], [1.754, 5.787, 7.475], [6.083, 5.442, 6.674], [7.771, 8.1, 9.486], [5.63, 10.412, 10.621], [0.398, 6.431, 8.184], [9.341, 2.633, 6.156], [5.594, 7.091, 10.462], [3.785, 3.195, 10.616], [2.081, 8.043, 5.46], [0.166, 2.857, 7.058], [4.703, 9.292, 6.051], [2.992, 4.266, 9.711], [6.062, 10.117, 6.562], [10.09, 9.16, 5.151], [8.463, 4.264, 12.499], [6.029, 2.026, 8.678], [7.374, 4.497, 11.332], [9.2, 10.286, 5.927], [2.058, 8.015, 11.34], [1.521, 3.75, 9.238], [8.978, 2.84, 13.158], [9.614, 5.577, 7.588], [9.022, 1.694, 11.947], [3.491, 2.324, 11.99], [9.754, 2.548, 9.53], [6.267, 6.156, 8.117], [2.752, 5.57, 10.653], [4.55, 5.86, 6.207], [2.164, 0.245, 16.46], [10.116, 6.56, 5.22], [7.469, 5.895, 5.901], [5.995, 3.833, 6.678], [8.076, 2.392, 7.135], [6.296, 0.549, 9.338], [10.062, 10.468, 14.819], [9.087, 5.544, 6.012], [8.552, 2.028, 10.429], [3.85, 4.76, 8.378], [-0.03, 3.187, 13.639], [5.94, 4.959, 11.975], [4.048, 6.877, 12.536], [6.616, 8.441, 14.13], [6.465, 2.39, 7.16], [7.338, 3.086, 10.552], [0.392, 6.816, 9.734], [0.642, 8.286, 10.472], [8.038, 2.047, 18.845], [8.386, 0.993, 20.498], [4.597, 0.459, 22.609], [8.089, 1.721, 24.188], [9.882, 9.965, 20.933], [2.641, 4.108, 17.568], [4.739, 7.207, 16.802], [6.335, 2.872, 24.617], [2.83, 7.039, 20.83], [6.382, 3.186, 19.18], [9.835, 4.306, 23.086], [10.212, 1.954, 20.134], [4.596, 5.709, 22.604], [9.842, 0.43, 24.562], [1.085, 0.464, 22.605], [4.591, 6.968, 24.185], [4.778, 1.622, 12.691], [7.856, 4.614, 18.834], [9.844, 8.121, 24.615], [8.092, 8.437, 22.802], [4.594, 8.436, 22.797], [5.983, 9.529, 20.798], [4.886, 1.782, 18.684], [4.59, 1.721, 24.188], [1.247, 9.979, 19.036], [4.413, 5.724, 20.382], [6.324, 5.817, 16.525], [2.647, 8.452, 19.382], [2.089, 2.122, 18.108], [1.086, 1.721, 24.187], [5.486, 8.044, 15.178], [1.086, 3.188, 22.795], [1.088, 6.972, 24.182], [2.918, 9.721, 20.993], [2.931, 1.798, 20.716], [1.187, 5.734, 20.453], [6.345, 0.43, 24.56], [4.588, 3.183, 22.793], [2.838, 5.679, 24.547], [9.842, 9.558, 23.089], [8.084, 5.714, 22.605], [2.837, 4.302, 23.083], [8.086, 3.187, 22.797], [1.08, 5.712, 22.602], [1.389, 4.018, 16.056], [2.835, 4.568, 20.966], [5.626, 3.893, 14.531], [9.962, 9.051, 18.801], [0.808, 7.484, 19.346], [2.839, 8.119, 24.613], [6.252, 6.944, 20.44], [4.529, 0.726, 20.473], [9.842, 4.933, 20.945], [6.339, 5.679, 24.561], [3.814, 10.196, 18.695], [6.339, 8.12, 24.619], [1.493, 4.237, 14.062], [6.344, 9.554, 23.091], [8.097, 0.463, 22.606], [1.269, 0.764, 20.576], [8.029, 5.658, 20.415], [6.337, 4.306, 23.088], [1.205, 4.683, 18.757], [9.836, 2.873, 24.615], [2.839, 0.43, 24.556], [8.09, 6.969, 24.189], [2.838, 2.87, 24.613], [9.502, 8.328, 17.027], [6.399, 1.712, 20.73], [1.091, 8.438, 22.791], [9.835, 5.68, 24.557], [2.842, 9.554, 23.088], [4.494, 0.157, 16.074], [6.28, 9.833, 13.355], [3.988, 2.752, 16.493], [6.289, 4.475, 20.911], [5.482, 4.294, 16.18], [6.49, 3.087, 16.99], [0.984, 9.408, 9.37], [9.771, 0.284, 17.538], [6.061, 1.382, 14.544], [9.992, 2.5, 17.859], [6.174, 8.362, 17.971], [8.515, 7.549, 19.68], [7.994, 9.92, 19.252], [3.547, 1.148, 17.44], [3.112, 8.368, 16.601], [8.133, 8.492, 14.672], [4.077, 7.07, 18.75], [8.034, 2.329, 14.312], [3.845, 9.9, 12.026], [8.979, 9.77, 15.91], [7.765, 5.634, 10.266], [6.84, 8.474, 19.566], [7.876, 9.257, 11.37], [7.477, 0.171, 16.068], [4.592, 4.425, 18.754], [3.809, 5.402, 16.351]]}, "notes_on_the_results": {"known_limit": "Where our DFT code holds a lanthanide's 4f shell in the core, it uses pslibrary's PAW files with an added f projector. That projector was set by agreement with VASP, so a repeat in VASP isn't wholly independent. "}, "run_times": ["melt and quench of 2 cells with the learned potential PET-MAD, 64 runs (170 atoms): 2,472 to 7,018 s each on 4 vCPUs (AMD EPYC, Intel Xeon).", "r²SCAN relaxation in our DFT code, 126 runs (170 atoms): 130 to 1,284 s each on 16 vCPUs (AMD EPYC, Intel Xeon).", "HSE06 single point in our DFT code, 4 runs (170 atoms): 498 to 1,972 s each on 16 vCPUs (AMD EPYC, Intel Xeon)."]}